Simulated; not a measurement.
{"formula": "BaZn(CN2)2", "space_group": "Pbca", "property": "band gap", "method": {"name": "HSE06, without phonons or spin–orbit coupling, but for the values that name the coupling", "program": "dft"}, "notes": ["Coordinates of k are in the reciprocal axes of the conventional cell."], "values": {"band_gap_eV": 4.99, "gap_type": "indirect", "valence_top_at": "zone-boundary point k = (0.5, 0, 0)", "conduction_bottom_at": "Γ", "least_direct_gap_eV": 5.09, "least_direct_gap_at": "Γ", "band_gap_with_spin_orbit_eV": 4.99}, "structure": {"cell": {"a": 6.882, "b": 11.915, "c": 11.934}, "sites": [["Ba", "8c", 0.0385, 0.1599, 0.1283], ["Zn", "8c", 0.2217, 0.5816, 0.8753], ["C", "8c", 0.0209, 0.1122, 0.4245], ["C", "8c", 0.0967, 0.6329, 0.6699], ["N", "8c", 0.0086, 0.5809, 0.5973], ["N", "8c", 0.0917, 0.6523, 0.0068], ["N", "8c", 0.132, 0.0763, 0.3519], ["N", "8c", 0.1861, 0.6841, 0.7428]], "relaxed_in": "r²SCAN", "starting_structure": "a measured one from the Crystallography Open Database"}, "ground_state": {"method": "r²SCAN", "program": "dft", "energy_above_hull_meV_per_atom": 0, "band_gap_eV": 4.04, "magnetic_order": "none"}, "notes_on_the_results": {"notes": ["Spin–orbit coupling doesn't change the gap in r²SCAN on this structure, and so is taken not to change HSE06's."], "on_the_method": {"known_error": "In our tests on crystals other than halides to which it gave 4 to 6 eV, HSE06 missed 14 measured band gaps by 0.4 eV on average, nearly always too narrow, and 28 edges of absorption by as much, either way."}}, "run_times": {"this_property": ["HSE06 single point with band energies (64 atoms, 8 k-points, bands at 5 k-points): 48 s on 32 vCPUs (AMD EPYC).", "r²SCAN+SOC single point with band energies (64 atoms, 12 k-points, with a search for the band edges over many further k-points): 2.0 min on 16 vCPUs (AMD EPYC).", "Together these used 57 vCPU-minutes.", "Of these, the runs added for a study of the band edges with spin–orbit coupling (methods run: r²SCAN+SOC) used 32 vCPU-minutes.", "A calculation may also rest on runs that weren't added for it."]}}